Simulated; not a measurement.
{"formula": "CaAu11Si", "space_group": "C2/m", "property": "optical response and colour of a metal", "method": {"name": "r²SCAN", "program": "dft", "known_error": "In our tests on 21 metals, its reflectance near 633 nm missed the measured one by 4 percentage points in the median, but by 19 to 28 in copper, TiN and AuAl₂, and in an earlier test by 38 in VN."}, "notes": ["The spectrum is that of independent particles, without local fields or spin–orbit coupling. The free electrons' damping isn't calculated, but taken as 0.1 eV. The transitions between bands are smeared by 0.1 eV, and their lifetimes, which would smooth peaks and dips, are left out.", "A reflectance is a flat surface's at normal incidence, and the colour is that of its mirror reflection in daylight. They and ε are means over polarisations. The film is free-standing and has that mean ε, and the sunlight is AM1.5G. The sphere is far smaller than the wavelength, and a value for a range is a mean over photon energy.", "r²SCAN puts the filled d bands of Au too high, so any transitions from them begin too low, in a true metal by some tenths of an eV.", "The lowest plasmon is taken as the first energy at which ε₁ rises through zero with an ε₂ under 2, or under 5 if that zero is sharp."], "structure": {"cell": {"a": 5.481, "b": 13.649, "c": 6.799, "beta": 106.7}, "sites": [["Ca", "2a", 0, 0, 0], ["Au", "2c", 0, 0, 0.5], ["Au", "4e", 0.25, 0.25, 0], ["Au", "8j", 0.0638, 0.3959, 0.2232], ["Au", "8j", 0.1346, 0.176, 0.3506], ["Si", "2d", 0, 0.5, 0.5]], "relaxed_in": "r²SCAN", "starting_structure": "a calculated one from the Alexandria database"}, "values": {"unscreened_plasma_energy_of_free_electrons_eV": 4.96, "least_unscreened_plasma_energy_over_polarisations_eV": 4.73, "polarisation_of_plasmon_and_onset": "none, as they are those of the mean ε", "lowest_plasmon_eV": null, "interband_onset_eV": null, "reflectance_percent": {"450 nm": 51, "550 nm": 65, "633 nm": 70, "650 nm": 70}, "permittivity_at_633_nm": {"ε1": -12, "ε2": 13}, "interband_ε2": {"0.5 eV": 105, "0.75 eV": 63, "1 eV": 41, "1.25 eV": 31, "1.5 eV": 22, "2 eV": 12, "3 eV": 8.5, "5 eV": 5.0}, "plasmonic_quality_−ε1/ε2_at_633_nm": 0.93, "colour_CIELAB": {"L*": 84, "a*": 1, "b*": 12, "C*": 12}, "sunlight_absorbed_by_an_opaque_piece_percent": 30, "daylight_through_a_10_nm_film_percent": 35, "width_of_hyperbolic_range_eV": 0.0, "absorption_of_a_small_sphere_in_water_um2_per_um3": {"400 to 700 nm": 24, "700 to 1350 nm": 3.5}, "mean_interband_ε2_from_800_to_2500_nm": 48}, "ground_state": {"method": "r²SCAN", "program": "dft", "energy_above_hull_meV_per_atom": 40, "magnetic_order": "none"}, "notes_on_the_results": {"notes": ["The free electrons' plasma energy is 4.96 eV (5.2 at 27° from c, 5.0 along b and 4.7 at 43° from a). The mean ε₁ first rises through zero at 6.02 eV, but with an ε₂ of 3.9 that is too damped to count as a plasmon. With such a loss a zero counts only if its width is under a fifth of its energy, and this one's width is more than that energy. The mean ε has no plasmon up to 22 eV.", "The mean ε₂ of the transitions between bands is already over 1 at 0.3 eV, the lowest energy that is looked at, so no onset is given.", "At 633 nm, depending on the polarisation, the reflectance runs from 66 to 74%, a contrast of 8 points.", "The absorption of a small sphere of it in water has no strong, clear peak between 0.5 and 5 eV, but rises to 82 μm² per μm³ by 5 eV. The sphere's plasmon needs ε₁ near −3.5 and a small ε₂.", "From 5.65 eV to 6.27 eV, ε₁ is negative for one polarisation and positive for another, and that is the widest of several such stretches. But to count as hyperbolic it has to be larger in size than ε₂ in both, and no such range is 0.05 eV wide. Within that stretch it comes nearest at 5.98 eV, where ε is −0.24 + 3.8i along b and 0.25 + 4.1i at 4° from c."]}, "run_times": {"this_property": ["r²SCAN single point with independent-particle optics (13 atoms, 240 k-points, 189 bands, k·p interpolation between the k-points): 3.5 min on 16 vCPUs (Intel Xeon)."]}}